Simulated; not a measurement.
{"formula": "Ag2CdGeO4", "space_group": "I-4", "property": "dielectric response", "method": {"name": "r²SCAN perturbation theory, at 0 K", "program": "dft", "known_error": "In our tests against measurements, in r²SCAN, electronic permittivities were typically 5% off (81 crystals)."}, "notes": ["HSE06, or a U, can also open a gap in a crystal that is really a metal, and an insulator's response then doesn't apply to it.", "The remaining notes are on the crystal's structure and ground state.", "r²SCAN puts Cu's and Ag's filled d levels too high, so such a compound's gap is typically 0.8 to 1.5 eV too narrow, and can close."], "caution": "Some of these results are doubtful; see the notes after them.", "values": {"static_permittivity": null, "electronic_permittivity": null, "ionic_permittivity": null, "refractive_index": null, "principal_refractive_indices": null, "birefringence": null, "reflectance_below_the_gap": null, "electronic_polarisability_Å3_per_formula_unit": null, "static_permittivity_tensor": null, "electronic_permittivity_tensor": null, "born_charges_e": null, "infrared_active_frequencies_cm-1": null, "permittivity_that_each_adds": null, "other_optical_frequencies_cm-1": null, "highest_polar_longitudinal_frequency_cm-1": null}, "structure": {"cell": {"a": 5.94, "c": 6.317}, "sites": [["Ag", "2a", 0, 0, 0], ["Ag", "2c", 0, 0.5, 0.25], ["Cd", "2b", 0, 0, 0.5], ["Ge", "2d", 0, 0.5, 0.75], ["O", "8g", 0.1602, 0.3208, 0.5863]], "relaxed_in": "r²SCAN", "starting_structure": "a calculated one from the Alexandria database"}, "ground_state": {"method": "r²SCAN", "program": "dft", "energy_above_hull_meV_per_atom": 72, "magnetic_order": "none"}, "notes_on_the_results": {"notes": ["No permittivity is given. In r²SCAN the crystal has no gap, so it screens a steady field completely.", "The crystal has no gap in r²SCAN, and a separate run found one of 0.84 eV in HSE06."]}}